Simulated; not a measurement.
{"film": "amorphous In–Ga–Zn oxide (In:Ga:Zn = 4:2:3)", "defect": "one H in an oxygen vacancy", "method": "Plane-wave PAW DFT in VASP 6.6.1, with the potentials In_d, Ga_d_GW, Zn, O and H, at 450 eV, in a periodic amorphous cell of about 72 metal atoms, made self-consistent at the one k-point (¼, ¼, ¼). Each run begins with a rough one in PBEsol, which in a charged cell gives a BRMIX warning, as it starts from neutral atoms. Every run is a single point at a structure that r²SCAN relaxed in our DFT code, in a cell that a learned potential had quenched. A defect's structure is a minimum from a search about one site. It needn't be the lowest there, nor its charge the stable one. The cell has one defect for about 100 O, and a uniform background cancels any charge. Its O are matched to the perfect film's by the least movement, which also names any vacant site, and a distance from the defect is from the nearest of that site and its H. r²SCAN and LAK are meta-GGAs, and HSE06 is a screened hybrid. A shift is a core electron's binding energy, as XPS sees it, less its element's mean in the perfect cell. An initial-state shift has no hole, and is that of the depth of r²SCAN's 1s level, for the metals too. A shift with the hole comes from the cost in total energy of taking an electron from one atom's O 1s, In 3d, Ga 2p or Zn 2p shell and out of the cell, while the valence electrons relax, without spin, and the atoms and the other core electrons are held. That cost less the 1s level's depth is set against its mean over eight O, or two atoms of that metal, drawn at random from the perfect cell, and the difference is added to the initial-state shift. A defect's cell is aligned with the perfect one on the levels of the half of the atoms that lie furthest from the defect. The atoms described are any hydroxyl's O, the nearest metal to any H on metal and, where electrons are trapped, the nearby metal or pair of metals whose spheres gain most s electrons in r²SCAN. Beside an H, those must also match the metals that hold the electrons in our DFT code. If that leaves no O or no metal, the most changed one is added, which is that within 4 Å whose 1s level the defect moves most, up or down. In, Ga and Zn count as bonded to O within 2.65, 2.35 and 2.5 Å, and to H within 2.45, 2.2 and 2.25, and H to O within 1.3.", "film's_making": "The film is modelled by 6 cubic, periodic and stoichiometric cells of 168 atoms, with no surface and no hydrogen of their own. A learned potential cooled each from a melt, at 10 K/ps from 1,900 to 700 K, at no pressure. 2 more of this film's cells were dropped for beginning to crystallise. r²SCAN relaxed the cells to zero pressure, though a cube keeps a shear stress of about 1 GPa, and aged them: it put a vacancy (neutral, and +2) or a proton at each O, or a hydride beside each metal atom, relaxed, undid that and relaxed again, and kept any form that was over 0.04 eV lower with no O–O or metal–metal bond. A wider search can still find lower ones. A sputtered or ALD film isn't made so, and its structure may differ.", "known_errors": "An initial-state shift can have the wrong sign beside a defect: in our first 450 or so defects, r²SCAN's hole added 0.4 to 1.0 eV at a hydroxyl, and took 0.3 to 1.0 eV from a metal with trapped electrons, 0.2 ± 0.1 from a hydride's metal and 0.1 ± 0.2 from an O beside a vacancy. Beside a charged defect that was alone, with no free carriers, the shifts would be roughly 0.2 eV higher for each positive charge and lower for each negative one, which can be 100% of them, and that isn't added. The few drawn atoms leave the zero of the shifts with a hole unsure by about 0.04 eV, or 8% of a shift of 0.5 eV. In five defects' cells, a cutoff of 600 eV or four k-points moved r²SCAN's shifts by at most 0.01 eV, or 2% of their mean size. Between gases, such shifts were within about 5% of those of PySCF with all electrons, though each metal had only two or three gases. No larger cell was tried, and no second code has repeated a film.", "lab_check": "Against hydroxyls' measured O 1s shifts in eight crystalline hydroxides and oxyhydroxides, r²SCAN's were 14% (0.16 eV) off on average, mostly too small, which passes our bar of 25%. LAK's and HSE06's were 12% off. In amorphous InGaZnO₄, ZnGa₂O₄ and ZnAl₂O₄, seven separations of O 1s from a metal's line, less the same in that metal's own oxide, were 92% (0.23 eV) off in r²SCAN, which misses that bar, though the sources themselves scatter by 0.1 to 0.3 eV. The shifts of metal–metal bonds in GaSe and InSe had the right sign and were 33% too small, but are too few for a test. No shift at a vacancy or a hydride was checked.", "series": "XPS shifts: single H atoms in oxygen vacancies in amorphous In–Ga–Zn oxide (In:Ga:Zn = 4:2:3)", "cell": {"name": "cell 5, site 96", "atoms_with_no_defect": "In32 Ga16 Zn24 O96", "side_Å": 12.91, "film's_density_g/cm³": 6.04}, "charge": "+1", "hydrogen_is": "H on metal", "metals_about_the_vacant_site_in_the_perfect_film": "In2Ga", "atoms_within_4_Å_of_the_defect_or_described_below,_by_their_numbers_in_this_cell,_xyz_in_Å": "the vacant site: -0.12 -0.27 0.22; H 167: 0.00 0.00 0.00; Ga 39: 1.49 -0.21 0.84; In 19: -1.06 1.62 -0.35; In 16: -0.78 -2.44 0.66; O 96: 1.32 -2.02 1.18; O 162: 0.77 0.48 2.49; O 154: 2.30 -0.84 -1.05; Zn 71: -1.17 0.09 2.66; O 89: 0.52 2.00 -1.78; O 76: -2.29 1.06 1.30; O 106: 0.02 -2.72 -1.43; O 113: -2.52 0.40 -1.51; O 161: 0.54 2.85 0.79; O 99: 2.67 1.24 0.69; O 166: -0.93 -1.91 2.76; In 17: 1.65 0.32 -2.71; O 97: -2.83 -2.01 0.55; Ga 35: 2.01 2.49 -0.59; O 121: -0.28 -0.30 -3.29; Zn 50: 1.99 -2.80 -0.82; Ga 44: 1.07 2.31 2.60; In 6: -3.83 -0.17 0.08; Ga 45: -0.56 -2.09 -3.06", "atoms": [{"line": "O 1s of atom 154", "is": "the most changed O within 4 Å", "neighbours_(and_how_many_O_each_metal_has)": "Zn at 2.00 Å (5 O), In at 2.11 Å (5 O), In at 2.12 Å (5 O), Ga at 2.15 Å (4 O)", "from_the_defect_Å": 2.66, "in_the_perfect_film": "Zn at 1.93 Å (5 O), In at 2.06 Å (6 O), In at 2.07 Å (5 O)", "moved_from_there_Å": 0.19, "initial-state_shift_in_r²SCAN_eV": 0.35, "of_which_the_change_from_the_perfect_film_eV": 0.49, "shift_with_the_hole_eV": {"r²SCAN": 0.18, "LAK": 0.16, "HSE06": 0.2}}, {"line": "Ga 2p of atom 39", "is": "the nearest metal to an H on metal", "neighbours": "O at 1.84, 1.87, 1.93 and 2.15 Å; H at 1.73 Å; nearest metal Ga at 3.10 Å", "from_the_defect_Å": 1.73, "in_the_perfect_film": "O at 1.83, 1.85, 1.88 and 1.89 Å; nearest metal Zn at 3.04 Å", "moved_from_there_Å": 0.26, "initial-state_shift_in_r²SCAN_eV": 0.41, "of_which_the_change_from_the_perfect_film_eV": 0.42, "shift_with_the_hole_eV": {"r²SCAN": 0.2, "LAK": 0.23, "HSE06": 0.22}}], "other_atoms_within_4_Å": {"columns": "the atom (and its neighbours), its distance from the defect in Å, its initial-state shift in r²SCAN, and the change in that from the perfect film, in eV", "rows": ["In 19 (5 O and 1 H, was 6 O) 1.97 0.42 0.41", "In 16 (5 O, was 6 O) 2.30 0.12 0.35", "O 96 (In2GaZn, was In2Ga2Zn) 2.46 0.01 0.21", "O 162 (Ga2Zn) 2.55 -0.01 0.14", "Zn 71 (4 O) 2.67 -0.13 0.16", "O 89 (In3Ga) 2.73 0.68 -0.12", "O 76 (In2Zn2) 2.76 0.20 0.25", "O 106 (InGaZn2) 2.95 0.38 0.15", "O 113 (In3Zn) 2.97 -0.18 0.12", "O 161 (InGa2Zn) 3.01 0.30 -0.02", "O 99 (InGa2, was In2Ga2) 3.02 0.29 -0.32", "O 166 (In2Zn2) 3.13 -0.12 0.21", "In 17 (5 O) 3.19 0.18 0.06", "O 97 (In2Ga) 3.23 -0.06 0.29", "Ga 35 (5 O) 3.25 0.11 -0.20", "O 121 (InGaZn) 3.31 0.16 0.01", "Zn 50 (5 O) 3.45 0.04 0.12", "Ga 44 (4 O) 3.64 0.20 0.00", "In 6 (6 O) 3.71 0.16 0.10", "Ga 45 (4 O) 3.75 0.22 0.00"]}, "initial-state_shifts_in_r²SCAN_of_the_cell's_95_O": {"mean_change_from_the_perfect_film_of_the_12_within_4_Å_eV": 0.12, "greatest_eV": {"here": 1.42, "at_the_same_sites_in_the_perfect_film": 1.41}, "number_over_+0.8_eV": {"here": 1, "at_the_same_sites_in_the_perfect_film": 3}}, "rough_addition_to_the_shifts_beside_the_defect_if_it_were_alone,_with_no_background_or_free_carriers,_as_a_point_charge_in_the_film's_calculated_static_permittivity_eV": 0.2, "mean_seconds_for_one_hole_on_16_vCPUs,_with_the_last_two_starting_from_r²SCAN's_orbitals": {"the start in PBEsol": 306, "r²SCAN": 518, "LAK": 678, "HSE06": 3428}, "run_times": ["r²SCAN ground state, with core levels and field gradients, in VASP, 2 runs (168 atoms): 657 to 701 s each on 16 vCPUs (AMD EPYC).", "single points with a core hole in r²SCAN, then LAK, then HSE06, in VASP, 2 runs (168 atoms): 4,463 to 5,400 s each on 16 vCPUs (AMD EPYC).", "LAK ground state, with core levels and field gradients, in VASP (168 atoms): 1,380 s on 16 vCPUs (AMD EPYC).", "HSE06 ground state, with core levels and field gradients, in VASP (168 atoms): 3,975 s on 16 vCPUs (AMD EPYC)."]}